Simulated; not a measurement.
{"formula": "C18H12Fe2O7S", "space_group": "P-1", "property": "orbital make-up of the electronic states", "method": {"name": "r²SCAN+rVV10, with Löwdin's projections of the states", "program": "our DFT code", "known_error": "In our tests on 61 crystals, our DFT code and VASP agreed within 0.05 eV on a centre and 1 point on a share nine times in ten, but another choice of orbitals often changes a share by 10 to 60% of itself, and typically moves a centre by 0.1 eV, or by 0.3 for an early metal's d and 0.7 for a metal's p."}, "notes": ["Our DFT code projects the states on free atoms' orbitals, made orthogonal by Löwdin's method, and our own script averages over energy, so counts and shares are approximate.", "A shell's centre is the mean energy of the middle 80% of its filled states, over all its element's atoms, and its marks are the means around their 10% and 90% points. Its count includes its share of the bonds, so a formally empty shell has one too.", "What a shell has below the lowest energy that is counted, as in the 2s bands of N, O and F, is left out, so its count can be short.", "Energies are from the valence-band top, and states are counted down to −12 eV. A shell may have gaps between its marks, so its centre is a mean and needn't be a level. Weight in a distant band can pull a mark far out, and the centre too.", "The shares of the highest filled and the lowest empty state are means over any states that are degenerate with them. Those within 0.3 eV can differ, since a flatter band nearby can outweigh that state.", "The rest of the states lies in shells that aren't named, such as most elements' outer s, or in no orbital, as between the atoms. Most metals' empty p shells aren't projected on, so their neighbours' counts and shares take in part of that weight.", "The remaining notes are on the crystal's structure and ground state.", "In a crystal of molecules, the gap in r²SCAN+rVV10 was typically 35 to 45% narrower than by G₀W₀ in our tests."], "values": {"filled_shells": {"Fe 3d": {"electrons_per_atom": 6.8, "centre_eV": -1.88, "lower_mark_eV": -6.1, "upper_mark_eV": -0.3}, "H 1s": {"electrons_per_atom": 0.7, "centre_eV": -5.86, "lower_mark_eV": -9.8, "upper_mark_eV": -3.2}, "C 2p": {"electrons_per_atom": 2.6, "centre_eV": -5.33, "lower_mark_eV": -9.0, "upper_mark_eV": -1.5}, "O 2p": {"electrons_per_atom": 4.4, "centre_eV": -5.83, "lower_mark_eV": -8.8, "upper_mark_eV": -1.8}, "S 3p": {"electrons_per_atom": 4.1, "centre_eV": -3.27, "lower_mark_eV": -6.6, "upper_mark_eV": -0.8}}, "shares_within_0.3_eV_of_the_valence_band_top_percent": {"Fe 3d": 59, "C 2p": 28, "O 2p": 5, "S 3p": 2, "the rest": 6}, "shares_within_0.3_eV_of_the_conduction_band_bottom_percent": {"Fe 3d": 45, "C 2p": 23, "S 3p": 14, "O 2p": 4, "the rest": 13}, "shares_of_the_highest_filled_state_percent": {"Fe 3d": 60, "C 2p": 26, "O 2p": 5, "S 3p": 2, "the rest": 6}, "shares_of_the_lowest_empty_state_percent": {"Fe 3d": 44, "C 2p": 24, "S 3p": 14, "O 2p": 4, "H 1s": 1, "the rest": 12}}, "structure": {"cell": {"a": 7.952, "b": 8.608, "c": 12.976, "alpha": 99.42, "beta": 99.33, "gamma": 94.62}, "sites": [["Fe", "2i", 0.0275, 0.3256, 0.3], ["Fe", "2i", 0.1605, 0.4267, 0.7301], ["H", "2i", 0.0421, 0.3264, 0.8937], ["H", "2i", 0.1043, 0.0759, 0.1699], ["H", "2i", 0.1299, 0.6024, 0.916], ["H", "2i", 0.2508, 0.812, 0.1076], ["H", "2i", 0.3227, 0.4718, 0.2531], ["H", "2i", 0.3304, 0.2574, 0.2404], ["H", "2i", 0.3044, 0.2675, 0.9997], ["H", "2i", 0.3598, 0.0991, 0.0563], ["H", "2i", 0.3984, 0.7643, 0.4868], ["H", "2i", 0.4213, 0.1242, 0.9346], ["H", "2i", 0.4173, 0.0548, 0.5892], ["H", "2i", 0.5076, 0.9707, 0.2227], ["C", "2i", 0.0172, 0.5562, 0.8567], ["C", "2i", 0.0166, 0.1644, 0.1586], ["C", "2i", 0.0159, 0.6136, 0.1685], ["C", "2i", 0.0951, 0.3235, 0.1625], ["C", "2i", 0.1374, 0.222, 0.3886], ["C", "2i", 0.1502, 0.2203, 0.7067], ["C", "2i", 0.1526, 0.9035, 0.9024], ["C", "2i", 0.1726, 0.7438, 0.6758], ["C", "2i", 0.1766, 0.7016, 0.2327], ["C", "2i", 0.22, 0.691, 0.3404], ["C", "2i", 0.2538, 0.3549, 0.2329], ["C", "2i", 0.2938, 0.4639, 0.6373], ["C", "2i", 0.2821, 0.8025, 0.1908], ["C", "2i", 0.3463, 0.4688, 0.8305], ["C", "2i", 0.322, 0.1426, 0.9826], ["C", "2i", 0.3668, 0.7751, 0.4041], ["C", "2i", 0.4275, 0.8901, 0.255], ["C", "2i", 0.4703, 0.8762, 0.361], ["O", "2i", 0.1332, 0.0848, 0.6887], ["O", "2i", 0.1591, 0.0631, 0.9262], ["O", "2i", 0.207, 0.1519, 0.4475], ["O", "2i", 0.2751, 0.834, 0.93], ["O", "2i", 0.3007, 0.8045, 0.6635], ["O", "2i", 0.3828, 0.4784, 0.5777], ["O", "2i", 0.4714, 0.494, 0.8909], ["S", "2i", 0.0726, 0.5752, 0.3944]], "relaxed_in": "r²SCAN+rVV10", "starting_structure": "a measured one from the Crystallography Open Database"}, "ground_state": {"method": "r²SCAN+rVV10", "program": "our DFT code", "energy_above_hull_meV_per_atom": 300, "magnetic_order": "none"}, "notes_on_the_results": {"notes": ["The remaining notes are on the crystal's structure and ground state.", "Its volume ends 6% smaller than in the measured structure from which it began. The calculation leaves out thermal and zero-point expansion."]}, "run_times": {"this_property": ["Our DFT code, r²SCAN+rVV10 single point with density of states (80 atoms, 36 k-points, 245-point k-mesh for the density of states): 8.5 min on 16 vCPUs (Intel Xeon)."]}}